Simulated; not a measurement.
{"formula": "Fe2O3", "space_group": "Cmcm", "property": "phonon spectrum", "method": {"name": "harmonic phonons by finite displacements in r²SCAN+U", "program": "Our DFT code for the forces and phonopy 4.13 for the interpolation, with our own scripts for the force constants and sums", "known_error": "In our tests of r²SCAN, 11 of 136 crystals with a measured structure had an imaginary mode, and in 7 crystals whose lowest mode was at 20i to 73i cm⁻¹, VASP's lay within 9 cm⁻¹ of it."}, "notes": ["The force constants are from frozen waves at 14 distinct wavevectors, on a superlattice that is at least 11 Å across.", "The LO–TO splitting is from Born charges and ε∞ found by perturbation theory in our DFT code with PBEsol+U, on the crystal as relaxed in PBEsol+U, with a U of 3.5 eV on Fe, so the longitudinal modes and the highest frequency are less sure than the rest.", "The zone's boundary is listed only where a wave doubles the cell.", "The forces are those of its calculated ferrimagnetic order at 0 K.", "The dispersion's lines are in the reciprocal axes of the conventional cell, and run from Γ up to the wave that doubles the primitive cell. A point with * is interpolated, which is least sure for the lowest branches, and can make a real mode imaginary. At ζ = 0 the longitudinal modes have their shift for that direction.", "A negative frequency is an imaginary one.", "Wavevectors q are in the reciprocal axes of the conventional cell. After ≡ comes the shortest equivalent one.", "The remaining notes are on the crystal's structure and ground state.", "In our tests on oxides, the gap in r²SCAN with a U missed measured ones by 0.5 eV on average, and was about as often too wide as too narrow.", "r²SCAN+U can choose the wrong magnetic order, or give one to a crystal that really has none."], "caution": "Some of these results are doubtful; see the notes after them.", "structure": {"cell": {"a": 2.816, "b": 9.438, "c": 7.19}, "sites": [["Fe", "4a", 0, 0, 0], ["Fe", "4c", 0, 0.2461, 0.25], ["O", "4c", 0, 0.8963, 0.25], ["O", "8f", 0, 0.3616, 0.5761]], "relaxed_in": "r²SCAN+U (U = 2.5 eV on Fe)", "starting_structure": "a calculated one from the Materials Project"}, "values": {"has_imaginary_modes": true, "most_imaginary_frequency_cm-1": -91, "most_imaginary_at": "q = (1, 0, 0) ≡ (0, 1, 0)", "highest_frequency_cm-1": 653, "optical_frequencies_at_gamma_cm-1": [82, 112, 124, 136, 138, 205, 218, 240, 269, 276, 280, 305, 311, 331, 345, 383, 385, 385, 401, 414, 492, 494, 496, 515, 590, 607, 625], "frequencies_at_zone_boundary_cm-1": {"q = (1, 0, 0) ≡ (0, 1, 0)": [-91, 74, 109, 120, 136, 137, 140, 142, 201, 251, 254, 266, 276, 304, 305, 309, 315, 335, 348, 371, 382, 402, 450, 470, 491, 530, 586, 612, 621, 651], "q = (1/2, 1/2, 0)": [-18, 68, 130, 149, 187, 197, 204, 240, 256, 272, 315, 324, 355, 359, 363, 388, 390, 412, 413, 434, 451, 454, 482, 508, 534, 535, 550, 567, 588, 590], "q = (0, 0, 1/2)": [42, 42, 70, 70, 130, 130, 150, 150, 236, 236, 269, 269, 271, 271, 347, 347, 358, 358, 375, 375, 380, 380, 461, 461, 527, 527, 572, 572, 621, 621], "q = (1, 0, 1/2) ≡ (0, 1, 1/2)": [85, 85, 100, 100, 136, 136, 152, 152, 225, 225, 281, 281, 284, 284, 309, 309, 321, 321, 382, 382, 387, 387, 433, 433, 506, 506, 607, 607, 634, 634], "q = (1/2, 1/2, 1/2)": [93, 93, 137, 137, 182, 182, 216, 216, 248, 248, 318, 318, 347, 347, 387, 387, 409, 409, 418, 418, 474, 474, 500, 500, 528, 528, 543, 543, 597, 597]}, "dispersion_cm-1": {"(ζ, 0, 0)": {"ζ = 0": [0, 0, 0, 82, 112, 124, 136, 142, 205, 218, 240, 269, 276, 305, 311, 331, 345, 382, 385, 385, 401, 414, 492, 494, 496, 515, 545, 590, 607, 625], "ζ = 1/2": [40, 48, 130, 150, 184, 201, 207, 240, 248, 277, 306, 331, 349, 359, 372, 385, 389, 404, 419, 440, 461, 463, 465, 508, 525, 538, 556, 562, 588, 592], "ζ = 1": [-91, 74, 109, 120, 136, 137, 140, 142, 201, 251, 254, 266, 276, 304, 305, 309, 315, 335, 348, 371, 382, 402, 450, 470, 491, 530, 586, 612, 621, 651]}, "(0, ζ, 0)": {"ζ = 0": [0, 0, 0, 82, 112, 124, 136, 138, 205, 218, 240, 269, 278, 280, 305, 331, 345, 359, 383, 385, 401, 414, 433, 492, 494, 515, 574, 590, 622, 625], "ζ = 1/2": [-54, 52, 102, 111, 120, 136, 140, 141, 171, 204, 257, 272, 286, 295, 314, 323, 333, 335, 373, 374, 392, 397, 472, 475, 488, 516, 588, 603, 622, 648], "ζ = 1": [-91, 74, 109, 120, 136, 137, 140, 142, 201, 251, 254, 266, 276, 304, 305, 309, 315, 335, 348, 371, 382, 402, 450, 470, 491, 530, 586, 612, 621, 651]}, "(0, 0, ζ)": {"ζ = 0": [0, 0, 0, 82, 112, 136, 138, 157, 218, 231, 269, 276, 280, 305, 311, 325, 331, 345, 383, 385, 385, 414, 492, 494, 494, 496, 537, 590, 607, 625], "ζ = 1/12*": [-5, 6, 25, 80, 114, 137, 139, 155, 218, 232, 269, 274, 279, 302, 316, 326, 331, 346, 382, 384, 384, 413, 487, 487, 501, 501, 539, 590, 608, 625], "ζ = 1/4*": [18, 23, 67, 69, 120, 136, 144, 150, 221, 244, 262, 269, 276, 291, 335, 337, 337, 347, 378, 381, 382, 406, 471, 474, 514, 517, 549, 588, 612, 625], "ζ = 1/2": [42, 42, 70, 70, 130, 130, 150, 150, 236, 236, 269, 269, 271, 271, 347, 347, 358, 358, 375, 375, 380, 380, 461, 461, 527, 527, 572, 572, 621, 621]}}, "density_of_states": {"bin_width_cm-1": 40, "percent_of_modes": [1, 3, 3, 8, 6, 7, 7, 8, 8, 10, 8, 7, 8, 3, 8, 4, 0], "percent_imaginary": 0.7}, "mean_frequency_cm-1": null, "zero_point_energy_meV_per_atom": null, "vibrational_entropy_J_per_K_mol_atoms": null, "isochoric_heat_capacity_J_per_K_mol_atoms": null}, "measured": ["Measured on Fe2O3 (corundum-type alpha, R-3c): highest zone-centre phonon 614 cm⁻¹ (powder, Raman)."], "ground_state": {"method": "r²SCAN+U", "program": "our DFT code", "energy_above_hull_meV_per_atom": 176, "magnetic_order": "ferrimagnetic"}, "notes_on_the_results": {"notes": ["There are imaginary modes at 4 of the 14 wavevectors that were calculated. The lowest calculated mode is 91i cm⁻¹ at the zone-boundary point q = (1, 0, 0) ≡ (0, 1, 0). It has 67% of its kinetic energy on Fe and 33% on O, and moves the atoms mostly along c. So the crystal would distort at 0 K, unless zero-point motion prevents it. Heat can make such a structure stable, which harmonic phonons can't show.", "The optical frequencies at Γ are without the shift of the longitudinal modes, which takes none above the highest.", "The sums over the modes don't count as values, since they need every mode to be real. With every imaginary mode, which is 0.7% of all, taken as a real one of the same size, the sums over the zone give a mean frequency of 344 cm⁻¹, a zero-point energy of 63.9 meV per atom, and at 298 K an entropy of 19.2 and a heat capacity of 19.5 J/(K·mol of atoms).", "The remaining notes are on the crystal's structure and ground state.", "The crystal lies 176 meV per atom above another structure of this formula, a measured one (COD 2101167) in space group R-3c.", "Its opposed Fe moments are equal, as in an antiferromagnet, and it counts as ferrimagnetic only because no symmetry relates their sites."]}, "run_times": {"this_property": ["Our DFT code, r²SCAN+U single point (10 atoms, 384 k-points, spin-polarised): 28 s on 4 vCPUs (AMD EPYC).", "Our DFT code, r²SCAN+U single point, 99 runs (spin-polarised): from 16 s (10 atoms, 384 k-points) to 4.1 min (40 atoms, 96 k-points) on 16 vCPUs, summing to 2.4 h.", "Our DFT code, PBEsol+U single point, 2 runs (10 atoms, spin-polarised): 7 s (640 k-points) and 8 s (96 k-points) on 4 vCPUs.", "Our DFT code, PBEsol+U single point (10 atoms, 432 k-points, spin-polarised): 6 s on 16 vCPUs (Intel Xeon).", "Our DFT code, PBEsol+U relaxation (10 atoms, 180 k-points, spin-polarised, 5 steps): 16 s on 4 vCPUs (Intel Xeon 6975P-C).", "Our DFT code, PBEsol+U single point with band energies, 2 runs (10 atoms, 432 k-points, spin-polarised): 8 s (bands at 243 k-points) and 12 s (bands at 19 k-points) on 16 vCPUs.", "Our DFT code, PBEsol+U single point with band energies (10 atoms, 432 k-points, bands at 11 k-points, spin-polarised): 13 s on 4 vCPUs (Intel Xeon Platinum 8488C).", "Our DFT code, PBEsol+U DFPT permittivity and Born charges with their ground state (10 atoms, 288 k-points, 576-point k-mesh for the field's response in a reduced basis, 768-point k-mesh for the sum of the electric susceptibility, spin-polarised): 5.5 min on 16 vCPUs (Intel Xeon).", "phonopy, phonon spectrum and thermal properties from given force constants (10 atoms): 3 s on 4 vCPUs (Intel Xeon).", "phonopy, phonon density of states from given force constants (10 atoms): 3 s on 4 vCPUs (Intel Xeon).", "phonopy, phonon dispersion from given force constants (10 atoms): 2 s on 4 vCPUs (Intel Xeon).", "Together these used 40 vCPU-hours."]}}